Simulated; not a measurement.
{"formula": "CuZn2AlSe4", "space_group": "I-42m", "property": "point defect", "of": {"defect": "Mg on Al's site"}, "method": {"name": "r²SCAN supercell at one k-point, searched from several starting structures in PBEsol, corrected for its size, and set against HSE06's band edges", "program": "VASP 6.6.1, with our DFT code for the band edges and the permittivity, and pydefect 0.10.1 for the correction", "known_error": "Twenty-four acceptors' levels were 0.26 eV from measured ones on average, and mostly too deep; formation energies were 0.5 eV off for Schottky and Frenkel pairs, nearly all in halides, and a like calculation of neutral oxygen vacancies was 0.8 eV off."}, "notes": ["Charges from +1 to −1 were calculated, in a supercell of 48 atoms whose images lie 10.5 Å apart. There, at one mean-value k-point, away from Γ, VASP relaxed six defect structures with PBEsol, and then, with r²SCAN, the best at each charge that the defect held. A relaxation stops, often at its first step in the second functional, once it is predicted to gain under 4 meV more in the first or 8 meV in the second, and that gain is counted. One that runs out of steps may have up to 50 meV left. The size correction (after Kumagai and Oba) uses a static permittivity of 9.3.", "Only the nearest neighbours are listed, so longer bonds may be left out.", "The remaining notes are on the crystal's structure and ground state.", "r²SCAN puts Cu's and Ag's filled d levels too high, so such a compound's gap is typically 0.6 to 1.1 eV too narrow, and can close."], "values": {"host_band_gap_eV": 2.24, "stable_charges": [0, -1], "transition_levels": [{"charges": "0/-1", "above_valence_band_eV": 0.11, "below_conduction_band_eV": 2.13, "kind": "shallow acceptor"}], "formation_energy_with_fermi_level_at_valence_band_top_eV": {"0": 1.15, "-1": 1.26}, "formation_energy_with_fermi_level_in_mid_gap_eV": 0.14, "growth_for_these_energies": {"favours_the_defect": "most", "chemical_potentials_from_elements_at_0_K_eV": {"Mg": -2.95, "Al": -2.59}, "in_equilibrium_with": ["solid ZnSe from the Materials Project", "solid MgSe from the Materials Project", "solid Cu₂AlSe₃ from OQMD"]}}, "structure": {"cell": {"a": 5.633, "c": 11.182}, "sites": [["Cu", "2a", 0, 0, 0], ["Zn", "4d", 0, 0.5, 0.25], ["Al", "2b", 0, 0, 0.5], ["Se", "8i", 0.2485, 0.2485, 0.3781]], "relaxed_in": "r²SCAN", "starting_structure": "a calculated one, made by putting other elements into a structure from the Materials Project or the Crystallography Open Database and relaxing it with the learned potential PET-OMat"}, "ground_state": {"method": "r²SCAN", "program": "our DFT code", "energy_above_hull_meV_per_atom": 0, "magnetic_order": "none"}, "notes_on_the_results": {"notes": ["Aligned by the mean electrostatic potential, HSE06's valence-band top lies 0.62 eV below r²SCAN's, and its conduction-band bottom 0.15 eV above r²SCAN's, whose gap is 1.47 eV with the supercell's settings. Unless it is said below, a deep level stays put while those edges move, so its depth changes by that edge's shift.", "The level (0/−1) is shallow: no deeper state of its hole was found by a search that began in PBEsol, and a hydrogen-like model with a calculated band mass of 0.67 free-electron masses binds it by roughly 0.11 eV.", "At a charge of −1, it has 4 Se at 2.51 Å, where Al had 4 Se at 2.40 Å.", "With the Fermi level less than 0.98 eV below the conduction-band bottom its energy is below zero, so it would form until it had pushed the Fermi level back."]}, "run_times": {"this_property": ["Our DFT code, r²SCAN single point (8 atoms, 75 k-points): 11 s on 4 vCPUs (AMD EPYC).", "Our DFT code, HSE06 single point (8 atoms, 75 k-points): 30 s on 16 vCPUs (AMD EPYC).", "Our DFT code, r²SCAN single point with band energies (8 atoms, 5×5×5 k-mesh, bands at 4 k-points): 12 s on 4 vCPUs (AMD EPYC).", "Our DFT code, r²SCAN DFPT Γ-point phonons, permittivity and Born charges with their ground state (8 atoms, 147 k-points, further k-points of its own for the field's response): 46 s on 16 vCPUs (AMD EPYC).", "pydefect, finite-size charge corrections, 5 runs: 2 s each on 4 vCPUs (AMD EPYC), summing to 10 s.", "Its runs, timed or not, include those on the perfect crystal, and any on an element, but not those behind its hull of competing phases."]}}